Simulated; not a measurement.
{"formula": "Zr2TaZn", "space_group": "P4/mmm", "property": "orbital make-up of the electronic states", "method": {"name": "r²SCAN, with Löwdin's projections of the states", "program": "our DFT code", "known_error": "In our tests on 61 crystals, our DFT code and VASP agreed within 0.05 eV on a centre and 1 point on a share nine times in ten, but another choice of orbitals often changes a share by 10 to 60% of itself, and typically moves a centre by 0.1 eV, or by 0.3 for an early metal's d and 0.7 for a metal's p."}, "notes": ["Our DFT code projects the states on free atoms' orbitals, made orthogonal by Löwdin's method, and our own script averages over energy, so counts and shares are approximate.", "A shell's centre is the mean energy of the middle 80% of its filled states, over all its element's atoms, and its marks are the means around their 10% and 90% points. Its count includes its share of the bonds, so a formally empty shell has one too.", "In our tests against measurement (in arXiv:1505.05245 and arXiv:2007.11150), r²SCAN put the d states of Zn and Cd 1.6 to 3.2 eV too high.", "Energies are from the Fermi level, and states are counted down to −17 eV. A shell may have gaps between its marks, so its centre is a mean and needn't be a level. Weight in a distant band can pull a mark far out, and the centre too.", "Densities of states are of both spins, and are converged to about 5%, except beside narrow peaks and in dips. Those at the Fermi level are averaged over about 0.1 eV, so beside a steep edge they take in its tail.", "The rest of the states lies in shells that aren't named, such as most elements' outer s, or in no orbital, as between the atoms. Most metals' empty p shells aren't projected on, so their neighbours' counts and shares take in part of that weight.", "These states are calculated without spin–orbit coupling, which would split Ta 5d."], "structure": {"cell": {"a": 3.424, "c": 6.643}, "sites": [["Zr", "2g", 0, 0, 0.2527], ["Ta", "1c", 0.5, 0.5, 0], ["Zn", "1d", 0.5, 0.5, 0.5]], "relaxed_in": "r²SCAN", "starting_structure": "a guess, made by putting other elements into a known structure and scaling its cell"}, "values": {"filled_shells": {"Zr 4d": {"electrons_per_atom": 3.3, "centre_eV": -1.47, "lower_mark_eV": -3.8, "upper_mark_eV": -0.2}, "Ta 5d": {"electrons_per_atom": 4.1, "centre_eV": -1.28, "lower_mark_eV": -2.9, "upper_mark_eV": -0.2}, "Zn 3d": {"electrons_per_atom": 9.9, "centre_eV": -7.13, "lower_mark_eV": -7.2, "upper_mark_eV": -7.0}}, "states_at_the_fermi_level_per_eV_per_atom": 1.01, "mean_states_per_eV_per_atom_in_ranges_from_the_fermi_level": {"−1.5 to 0 eV": 1.19, "−0.3 to 0 eV": 1.39, "0 to 0.3 eV": 0.94, "0 to 1.5 eV": 0.63}, "shares_at_the_fermi_level_percent": {"Zr 4d": 48, "Ta 5d": 31, "the rest": 20}, "states_at_the_fermi_level_per_eV_per_atom_of_its_element": {"Zr 4d": 0.97, "Ta 5d": 1.27, "Zn 3d": 0.018}}, "ground_state": {"method": "r²SCAN", "program": "our DFT code", "energy_above_hull_meV_per_atom": 103, "magnetic_order": "none"}, "notes_on_the_results": {"notes": ["Within 1.5 eV of the Fermi level the density of states, per eV and atom and averaged over about 0.1 eV, is highest (1.66) at −0.30 eV. It stays above half of that from −0.83 to +0.47 eV. Within 1.5 eV of the Fermi level it is lowest (0.31) at +1.05 eV."]}, "run_times": {"this_property": ["Our DFT code, r²SCAN single point with density of states (4 atoms, 600 k-points, 3,610-point k-mesh for the density of states): 18 s on 4 vCPUs (AMD EPYC)."]}}